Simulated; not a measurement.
{"formula": "KB3H8", "space_group": "P2_1/m", "property": "spin–orbit splittings at the band edges", "method": {"name": "r²SCAN with spin–orbit coupling", "program": "dft", "known_error": "In our tests on 11 semiconductors with no atom heavier than tellurium, r²SCAN's split-off energies were typically 5% under the measured ones (in Carrier and Wei, arXiv:cond-mat/0403409), while its gaps are usually too narrow, and its spin splittings have had only one test against measurement (Sakano et al., arXiv:1205.3005)."}, "notes": ["The bands, and so the gap, were made self-consistent with spin–orbit coupling, with no atom moved.", "The crystal has an inversion, which with time reversal keeps every level twofold, so no band's spins are split.", "Coordinates of k are in the reciprocal axes of the conventional cell.", "The remaining notes are on the crystal's structure and ground state.", "The gap in r²SCAN is typically 20 to 30% too narrow, by our tests."], "structure": {"cell": {"a": 5.204, "b": 8.036, "c": 5.648, "beta": 93.39}, "sites": [["K", "2e", 0.2301, 0.25, 0.3969], ["B", "2e", 0.6265, 0.25, 0.948], ["B", "4f", 0.2097, 0.6383, 0.2683], ["H", "2e", 0.3948, 0.25, 0.9264], ["H", "2e", 0.7154, 0.25, 0.1496], ["H", "4f", -0.0051, 0.5845, 0.2305], ["H", "4f", 0.329, 0.5741, 0.1034], ["H", "4f", 0.3224, 0.5874, 0.4464]], "relaxed_in": "r²SCAN", "starting_structure": "a measured one from the Crystallography Open Database"}, "values": {"r²SCAN_gap_without_the_coupling_eV": 6.55, "r²SCAN_gap_with_the_coupling_eV": 6.55, "valence_top_at": "zone-boundary point k = (0.5, 0, −0.5)", "conduction_bottom_at": "near k = (0.31, 0.42, −0.42)", "valence_spin_splitting_meV": 0, "valence_spin_splitting_coefficient_α_eV_Å": 0, "conduction_spin_splitting_meV": 0, "conduction_spin_splitting_coefficient_α_eV_Å": 0}, "ground_state": {"method": "r²SCAN", "program": "dft", "energy_above_hull_meV_per_atom": 55, "magnetic_order": "none"}, "notes_on_the_results": {"notes": ["Without the coupling, neither edge is a threefold level that lies clear of the other bands, so no split-off energy is given."]}, "run_times": {"this_property": ["r²SCAN+SOC single point with band energies (24 atoms, 36 k-points, with a search for the band edges over many further k-points): 9 s on 16 vCPUs (AMD EPYC)."]}}